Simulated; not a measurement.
{"material": "amorphous TiO₂ on monolayer MoTe₂", "family": "amorphous insulators on monolayer channels", "design": {"channel": "MoTe2", "host": "Ti", "guest": null, "share": 0.4, "nitrogen": 0}, "what": "one periodic stack of amorphous TiO₂ and monolayer MoTe₂, with two interfaces", "formula": "Mo12Ti47H8O98Te24", "method": "A stack is periodic, with one perfect trigonal prismatic sheet of 12 formula units between the two faces of a film of the insulator. The film was melted and quenched alone by the learned potential PET-MAD, with every mass set to 25 u, and four hydrogens on each face, which extra anions balance (two H₂O in an oxide). Restraints kept it within 21 Å, the anions apart, and each hydrogen on an anion near its face. That potential, with D3's dispersion, laid the sheet on the film and set the stack's height. Then r²SCAN+rVV10 relaxed its atoms for up to about eight steps at Γ, and r²SCAN at one other k-point lined up the sheet and the film's middle by the potentials at their atoms. The insulator's edges are medians over 6 cells of the glass alone, which PET-MAD quenched and r²SCAN relaxed. They are from PBE0 with 1/ε∞ of exact exchange, in one snapshot of PET-MAD's zero-point and 300 K vibrations. The sheet is cut from the 2H crystal, as r²SCAN+rVV10 relaxes that. Its edges are the free sheet's in HSE06, each moved as spin–orbit coupling moves r²SCAN's. The code is our DFT code, but for the crystal, the spin–orbit shifts and the glass's ε∞, which are VASP's.", "check_against_measurements": {"summary": "This method failed its check, against 20 barriers for holes by photoemission on MoS₂ and WS₂ of one or more layers. A change of insulator was 1.31 eV off (root mean square), where 0.5 was allowed and predicting no change gives 1.28. The values were 1.0 eV off, and the worst, one each of TiO₂ and ZnO, 2.5 eV. Three changes of channel on silica were 0.95 eV off, against 0.57. Six conduction edges by internal photoemission were from 0.4 eV too low to 1.4 eV too high. These figures are from before hydrogen was tethered to the anions in the melt. The channel's gap, which the barrier for electrons subtracts, is unchecked, as are the density, the permittivity and the bonds.", "properties": {}}, "caveats": ["The barriers rest on the dipoles of the film's faces, which the potential and the assumed amount of hydrogen set, and the standard errors leave that out. The potential feels no long-range field, and nothing keeps a film unpolarised. So a stack's barriers are for the film's middle, between faces whose own can differ by 2 eV. An insulator that is grown on a sheet may meet it quite differently, and its screening of the sheet's gap isn't included.", "A stack has a gap if r²SCAN gives it over 0.3 eV at its one k-point. The others are averaged in, and the mean is unsound if they are the majority.", "By our own rule, a cell is partly crystallised if its cations' strongest Bragg peak is over half a perfect crystal's. Glassy ones have 0.15 to 0.4 of it, and some lie between.", "The hybrid's gaps of these glasses can miss those of real films by about 2 eV either way. Silica's is 9.9 eV against a measured 8.9 (Afanas'ev and Stesmans, 2000).", "The quick quench leaves defects in some films, such as molecules of water, or silicon with under four anions."], "this_stack": {"electron_barrier_ev": -0.093, "hole_barrier_ev": 3.381, "r2scan_gap_at_one_k_point_ev": 0.654}, "mean_of_all_stacks": {"electron_barrier_ev": -0.216, "hole_barrier_ev": 3.503, "percent_with_a_gap": 81.25}, "partly_crystallised": false, "strongest_bragg_peak_of_the_cations": 0.21, "closest_pair_across_without_hydrogen": {"atoms": "Te–O", "angstrom": 2.96}, "hydrogens_on_no_anion": 0, "quench_ps": 14.1, "structure_from_learned_potential": {"lattice_angstrom": [[12.271, 0.0, 0.0], [-6.135, 10.627, 0.0], [0.0, 0.0, 23.727]], "sites_fractional": [["Mo", 0.1509, 0.6727, 0.073], ["Te", 0.818, 0.3387, 0.9969], ["Te", 0.8162, 0.3392, 0.1494], ["Mo", 0.3162, 0.0056, 0.0723], ["Te", 0.9847, 0.6724, 0.9967], ["Te", 0.9833, 0.6709, 0.1488], ["Mo", 0.1481, 0.1701, 0.0711], ["Te", 0.8152, 0.836, 0.9986], ["Te", 0.8163, 0.8376, 0.1486], ["Mo", 0.3166, 0.5069, 0.0712], ["Te", 0.9821, 0.1758, 0.9986], ["Te", 0.9842, 0.172, 0.1486], ["Mo", 0.4834, 0.8396, 0.0732], ["Te", 0.1487, 0.5058, 0.9966], ["Te", 0.1525, 0.5071, 0.149], ["Mo", 0.4839, 0.3393, 0.0709], ["Te", 0.1487, 0.0032, 0.9964], ["Te", 0.1496, 0.0059, 0.1482], ["Mo", 0.6487, 0.6703, 0.0732], ["Te", 0.3161, 0.339, 0.9951], ["Te", 0.3136, 0.3372, 0.1442], ["Mo", 0.8163, 0.0054, 0.0734], ["Te", 0.4844, 0.674, 0.9971], ["Te", 0.4823, 0.6717, 0.1481], ["Mo", 0.6513, 0.1729, 0.0727], ["Te", 0.317, 0.8385, 0.997], ["Te", 0.3166, 0.84, 0.1489], ["Mo", 0.8181, 0.5052, 0.072], ["Te", 0.484, 0.1715, 0.9963], ["Te", 0.4839, 0.1737, 0.1472], ["Mo", 0.9838, 0.8379, 0.0731], ["Te", 0.6516, 0.5071, 0.9959], ["Te", 0.6519, 0.5039, 0.1468], ["Mo", 0.9838, 0.3412, 0.0742], ["Te", 0.6504, 0.0051, 0.997], ["Te", 0.6505, 0.0062, 0.1488], ["O", 0.4193, 0.798, 0.5172], ["O", 0.4624, 0.2736, 0.62], ["O", 0.6246, 0.7275, 0.788], ["Ti", 0.9058, 0.1783, 0.7563], ["O", 0.6058, 0.1916, 0.3965], ["O", 0.1773, 0.6257, 0.4499], ["O", 0.2856, 0.2005, 0.794], ["Ti", 0.3878, 0.915, 0.7313], ["O", 0.4471, 0.1278, 0.8435], ["Ti", 0.7487, 0.2498, 0.3523], ["O", 0.1392, 0.1958, 0.5967], ["O", 0.296, 0.1246, 0.5533], ["O", 0.5141, 0.6464, 0.3111], ["O", 0.9798, 0.6283, 0.816], ["O", 0.1969, 0.778, 0.5903], ["O", 0.4024, 0.9882, 0.5793], ["Ti", 0.0179, 0.1078, 0.6459], ["O", 0.0605, 0.8926, 0.3186], ["Ti", 0.9135, 0.8567, 0.3544], ["O", 0.8397, 0.5416, 0.5967], ["O", 0.3843, 0.2856, 0.428], ["Ti", 0.306, 0.6169, 0.4782], ["Ti", 0.1547, 0.671, 0.3756], ["O", 0.997, 0.9311, 0.4211], ["O", 0.7845, 0.0002, 0.7755], ["O", 0.7413, 0.72, 0.5974], ["Ti", 0.6805, 0.7364, 0.5201], ["O", 0.5245, 0.9535, 0.776], ["Ti", 0.4896, 0.163, 0.5726], ["O", 0.3569, 0.0867, 0.3525], ["Ti", 0.1354, 0.7276, 0.7813], ["Ti", 0.8289, 0.5403, 0.3496], ["O", 0.9551, 0.3326, 0.785], ["Ti", 0.204, 0.6654, 0.6417], ["Ti", 0.345, 0.2465, 0.3412], ["Ti", 0.4907, 0.387, 0.6911], ["O", 0.4809, 0.568, 0.8719], ["Ti", 0.7624, 0.505, 0.4895], ["O", 0.6464, 0.8374, 0.4687], ["Ti", 0.7909, 0.6406, 0.6473], ["O", 0.9444, 0.6252, 0.4949], ["Ti", 0.9223, 0.476, 0.6472], ["O", 0.518, 0.3518, 0.3364], ["O", 0.5221, 0.179, 0.4953], ["O", 0.3276, 0.2191, 0.2617], ["O", 0.8133, 0.9169, 0.5373], ["O", 0.7569, 0.1478, 0.7131], ["O", 0.3538, 0.039, 0.7353], ["O", 0.5923, 0.4487, 0.5007], ["O", 0.781, 0.6903, 0.488], ["O", 0.1529, 0.9942, 0.8502], ["Ti", 0.4349, 0.1, 0.4248], ["O", 0.9807, 0.7402, 0.637], ["O", 0.5711, 0.7651, 0.5901], ["Ti", 0.9815, 0.7814, 0.4581], ["Ti", 0.1843, 0.2363, 0.7436], ["O", 0.0315, 0.1508, 0.8003], ["O", 0.7606, 0.364, 0.5136], ["O", 0.0701, 0.8497, 0.5308], ["Ti", 0.1095, 0.4543, 0.7569], ["O", 0.3623, 0.6966, 0.6296], ["O", 0.2156, 0.3915, 0.7643], ["Ti", 0.7614, 0.8957, 0.6163], ["O", 0.2661, 0.0422, 0.4512], ["Ti", 0.4643, 0.4504, 0.4677], ["O", 0.0786, 0.0548, 0.7105], ["Ti", 0.5615, 0.5134, 0.3263], ["O", 0.7417, 0.8219, 0.3528], ["O", 0.2747, 0.543, 0.5482], ["O", 0.0786, 0.8271, 0.7446], ["O", 0.2457, 0.8331, 0.3354], ["O", 0.6933, 0.8721, 0.689], ["Ti", 0.0306, 0.8832, 0.6866], ["O", 0.6542, 0.9832, 0.5814], ["O", 0.8336, 0.2829, 0.4177], ["O", 0.5043, 0.6012, 0.5142], ["O", 0.8559, 0.5128, 0.711], ["O", 0.0274, 0.2308, 0.7008], ["O", 0.4993, 0.9305, 0.6712], ["Ti", 0.0392, 0.1285, 0.398], ["O", 0.4696, 0.4774, 0.7476], ["Ti", 0.7665, 0.012, 0.4947], ["O", 0.7245, 0.5809, 0.3074], ["O", 0.8543, 0.0598, 0.4274], ["O", 0.5949, 0.9011, 0.3721], ["Ti", 0.8277, 0.5175, 0.7874], ["Ti", 0.6487, 0.9858, 0.7258], ["O", 0.4246, 0.711, 0.4177], ["Ti", 0.2219, 0.4341, 0.3715], ["Ti", 0.567, 0.7271, 0.3742], ["O", 0.0009, 0.5983, 0.3485], ["O", 0.7322, 0.3567, 0.8211], ["O", 0.9312, 0.0254, 0.3349], ["Ti", 0.2241, 0.9457, 0.5736], ["O", 0.895, 0.8692, 0.8076], ["Ti", 0.504, 0.8767, 0.448], ["O", 0.2947, 0.2748, 0.6841], ["Ti", 0.7695, 0.8341, 0.7569], ["O", 0.3205, 0.386, 0.3336], ["O", 0.3409, 0.3409, 0.524], ["O", 0.9293, 0.9342, 0.6328], ["Ti", 0.0127, 0.6828, 0.5685], ["Ti", 0.5636, 0.5606, 0.8072], ["O", 0.7626, 0.1221, 0.3188], ["O", 0.6409, 0.5105, 0.6677], ["Ti", 0.4208, 0.5942, 0.5857], ["O", 0.1061, 0.1582, 0.4711], ["Ti", 0.3144, 0.281, 0.5999], ["O", 0.4085, 0.944, 0.4249], ["O", 0.2749, 0.8665, 0.8097], ["O", 0.7539, 0.4697, 0.4159], ["O", 0.0753, 0.2841, 0.3773], ["O", 0.8786, 0.3213, 0.6317], ["O", 0.1768, 0.9634, 0.6394], ["Ti", 0.5653, 0.2794, 0.8111], ["Ti", 0.7701, 0.9978, 0.3578], ["O", 0.5079, 0.3805, 0.8475], ["O", 0.0869, 0.5191, 0.6881], ["O", 0.8588, 0.0839, 0.6249], ["O", 0.5404, 0.3007, 0.7397], ["O", 0.8186, 0.1815, 0.5244], ["O", 0.0539, 0.562, 0.5935], ["O", 0.6326, 0.1856, 0.602], ["O", 0.2054, 0.5639, 0.3443], ["O", 0.7902, 0.3894, 0.3128], ["O", 0.5548, 0.5675, 0.4029], ["Ti", 0.4876, 0.8691, 0.5924], ["O", 0.7197, 0.5716, 0.8024], ["Ti", 0.2586, 0.1815, 0.4819], ["Ti", 0.1843, 0.9565, 0.3723], ["O", 0.8825, 0.7083, 0.3885], ["Ti", 0.7093, 0.2253, 0.4709], ["O", 0.6327, 0.0378, 0.4716], ["O", 0.4091, 0.4614, 0.6221], ["O", 0.2982, 0.4739, 0.4407], ["O", 0.9437, 0.0142, 0.904], ["O", 0.2396, 0.7614, 0.7083], ["O", 0.1765, 0.1222, 0.367], ["Ti", 0.2968, 0.0349, 0.8093], ["O", 0.4775, 0.4617, 0.2467], ["Ti", 0.0159, 0.0105, 0.8369], ["O", 0.1727, 0.5964, 0.7949], ["O", 0.8367, 0.7606, 0.7075], ["O", 0.1184, 0.804, 0.4194], ["Ti", 0.7742, 0.1705, 0.5993], ["H", 0.4207, 0.4946, 0.2502], ["H", 0.4231, 0.3671, 0.2477], ["H", 0.3529, 0.1596, 0.2503], ["H", 0.3363, 0.8757, 0.3342], ["H", 0.4635, 0.6362, 0.8714], ["H", 0.5031, 0.3873, 0.8878], ["H", 0.3391, 0.2704, 0.8187], ["H", 0.8614, 0.0048, 0.8991]]}, "structure_after_r2scan": {"lattice_angstrom": [[12.271, 0.0, 0.0], [-6.135, 10.627, 0.0], [0.0, 0.0, 23.727]], "sites_fractional": [["Mo", 0.1362, 0.7094, 0.0688], ["Te", 0.8039, 0.3751, 0.9924], ["Te", 0.8038, 0.377, 0.1449], ["Mo", 0.3035, 0.0426, 0.0697], ["Te", 0.9712, 0.7105, 0.9918], ["Te", 0.9697, 0.7082, 0.1449], ["Mo", 0.1328, 0.2061, 0.0686], ["Te", 0.7987, 0.8716, 0.9954], ["Te", 0.8015, 0.874, 0.145], ["Mo", 0.3009, 0.5434, 0.068], ["Te", 0.9681, 0.2108, 0.9941], ["Te", 0.9689, 0.2092, 0.1454], ["Mo", 0.4702, 0.8766, 0.0696], ["Te", 0.1349, 0.543, 0.9923], ["Te", 0.1365, 0.5437, 0.1451], ["Mo", 0.4707, 0.3765, 0.0686], ["Te", 0.1375, 0.0412, 0.9942], ["Te", 0.1345, 0.041, 0.1451], ["Mo", 0.633, 0.706, 0.0695], ["Te", 0.3011, 0.3742, 0.9929], ["Te", 0.2992, 0.3745, 0.1419], ["Mo", 0.8018, 0.0425, 0.0697], ["Te", 0.4689, 0.7103, 0.9935], ["Te", 0.4673, 0.7072, 0.1452], ["Mo", 0.6379, 0.209, 0.0689], ["Te", 0.3039, 0.8768, 0.9934], ["Te", 0.3027, 0.8756, 0.1453], ["Mo", 0.8057, 0.5431, 0.0676], ["Te", 0.4702, 0.209, 0.9936], ["Te", 0.4723, 0.2106, 0.1441], ["Mo", 0.9694, 0.8742, 0.0691], ["Te", 0.6371, 0.5423, 0.9927], ["Te", 0.6409, 0.5428, 0.1433], ["Mo", 0.9702, 0.3774, 0.0694], ["Te", 0.6364, 0.042, 0.993], ["Te", 0.6364, 0.0429, 0.1456], ["O", 0.4235, 0.7878, 0.5185], ["O", 0.4678, 0.2659, 0.6209], ["O", 0.6279, 0.724, 0.7872], ["Ti", 0.9098, 0.1697, 0.754], ["O", 0.6094, 0.1801, 0.3981], ["O", 0.18, 0.6157, 0.452], ["O", 0.2852, 0.1916, 0.7953], ["Ti", 0.39, 0.9073, 0.7332], ["O", 0.453, 0.1245, 0.8432], ["Ti", 0.7524, 0.2387, 0.3546], ["O", 0.145, 0.1843, 0.5957], ["O", 0.3024, 0.116, 0.5542], ["O", 0.5171, 0.6353, 0.3124], ["O", 0.9822, 0.6226, 0.8172], ["O", 0.2019, 0.7691, 0.5898], ["O", 0.4074, 0.9796, 0.5799], ["Ti", 0.0235, 0.0974, 0.6448], ["O", 0.0654, 0.8835, 0.3206], ["Ti", 0.9167, 0.8463, 0.3549], ["O", 0.8432, 0.5347, 0.5965], ["O", 0.3885, 0.2758, 0.4298], ["Ti", 0.308, 0.6048, 0.4794], ["Ti", 0.1581, 0.6591, 0.3771], ["O", 0.998, 0.9196, 0.4227], ["O", 0.7871, 0.9954, 0.7752], ["O", 0.746, 0.7112, 0.5989], ["Ti", 0.683, 0.7256, 0.5214], ["O", 0.5295, 0.9508, 0.7765], ["Ti", 0.4934, 0.1548, 0.5736], ["O", 0.3599, 0.0762, 0.3544], ["Ti", 0.1376, 0.7213, 0.7829], ["Ti", 0.8298, 0.5276, 0.3521], ["O", 0.9562, 0.3236, 0.7826], ["Ti", 0.2072, 0.6573, 0.6428], ["Ti", 0.3462, 0.233, 0.3405], ["Ti", 0.4928, 0.3817, 0.6924], ["O", 0.4823, 0.5666, 0.8708], ["Ti", 0.766, 0.4947, 0.4933], ["O", 0.6494, 0.8256, 0.4702], ["Ti", 0.7957, 0.6323, 0.6494], ["O", 0.949, 0.6158, 0.4963], ["Ti", 0.9255, 0.4693, 0.6476], ["O", 0.5189, 0.3378, 0.337], ["O", 0.5276, 0.1693, 0.4963], ["O", 0.3192, 0.2086, 0.2629], ["O", 0.8148, 0.906, 0.5384], ["O", 0.7609, 0.1365, 0.7072], ["O", 0.3562, 0.0313, 0.7356], ["O", 0.5953, 0.4378, 0.5025], ["O", 0.7852, 0.6805, 0.4897], ["O", 0.1565, 0.9835, 0.85], ["Ti", 0.4394, 0.0881, 0.4259], ["O", 0.9864, 0.7304, 0.6388], ["O", 0.5753, 0.7553, 0.5911], ["Ti", 0.9825, 0.7701, 0.4585], ["Ti", 0.188, 0.2292, 0.7436], ["O", 0.0346, 0.1427, 0.7967], ["O", 0.7649, 0.3538, 0.5161], ["O", 0.0739, 0.8411, 0.532], ["Ti", 0.1126, 0.4475, 0.7575], ["O", 0.3664, 0.689, 0.6302], ["O", 0.2186, 0.3845, 0.7629], ["Ti", 0.7654, 0.8855, 0.6171], ["O", 0.2706, 0.0303, 0.4534], ["Ti", 0.4675, 0.4382, 0.4682], ["O", 0.0833, 0.0462, 0.71], ["Ti", 0.5598, 0.4988, 0.3262], ["O", 0.7449, 0.8103, 0.3533], ["O", 0.2782, 0.5332, 0.5499], ["O", 0.0844, 0.8221, 0.7463], ["O", 0.2464, 0.8203, 0.3369], ["O", 0.6988, 0.8652, 0.6896], ["Ti", 0.0363, 0.8762, 0.6869], ["O", 0.6574, 0.9722, 0.584], ["O", 0.8369, 0.2719, 0.4202], ["O", 0.5072, 0.5902, 0.516], ["O", 0.8617, 0.511, 0.7111], ["O", 0.031, 0.2208, 0.6986], ["O", 0.5005, 0.9185, 0.6724], ["Ti", 0.0423, 0.1178, 0.4002], ["O", 0.4717, 0.4736, 0.7473], ["Ti", 0.7701, 0.0036, 0.4964], ["O", 0.7243, 0.5678, 0.3108], ["O", 0.8555, 0.048, 0.4286], ["O", 0.5987, 0.889, 0.3743], ["Ti", 0.8303, 0.5139, 0.7879], ["Ti", 0.6509, 0.9769, 0.7257], ["O", 0.427, 0.6988, 0.4194], ["Ti", 0.2247, 0.4228, 0.3734], ["Ti", 0.57, 0.7143, 0.3754], ["O", 0.0025, 0.585, 0.3527], ["O", 0.7369, 0.3543, 0.8204], ["O", 0.9363, 0.015, 0.3372], ["Ti", 0.229, 0.9365, 0.5735], ["O", 0.8978, 0.8673, 0.8111], ["Ti", 0.5075, 0.865, 0.4486], ["O", 0.2996, 0.2659, 0.6844], ["Ti", 0.7758, 0.8288, 0.7583], ["O", 0.3254, 0.3763, 0.3375], ["O", 0.3446, 0.3305, 0.525], ["O", 0.9346, 0.9233, 0.633], ["Ti", 0.0172, 0.6755, 0.569], ["Ti", 0.5648, 0.5574, 0.8076], ["O", 0.7675, 0.1118, 0.3211], ["O", 0.646, 0.502, 0.6687], ["Ti", 0.4257, 0.5854, 0.5868], ["O", 0.1084, 0.1462, 0.4735], ["Ti", 0.3197, 0.2709, 0.6006], ["O", 0.411, 0.9314, 0.4256], ["O", 0.2819, 0.8598, 0.8097], ["O", 0.7576, 0.4604, 0.4193], ["O", 0.0776, 0.2733, 0.3798], ["O", 0.8832, 0.315, 0.6314], ["O", 0.1827, 0.9548, 0.6396], ["Ti", 0.5687, 0.2785, 0.8129], ["Ti", 0.774, 0.9862, 0.3581], ["O", 0.5057, 0.3766, 0.8474], ["O", 0.0901, 0.5096, 0.6885], ["O", 0.8653, 0.0733, 0.6235], ["O", 0.54, 0.294, 0.7413], ["O", 0.8194, 0.1696, 0.5272], ["O", 0.0576, 0.5543, 0.5946], ["O", 0.6354, 0.1748, 0.6033], ["O", 0.2098, 0.5537, 0.3459], ["O", 0.7918, 0.3784, 0.3159], ["O", 0.5551, 0.5542, 0.4041], ["Ti", 0.4894, 0.8587, 0.5937], ["O", 0.721, 0.5666, 0.8016], ["Ti", 0.262, 0.1706, 0.4824], ["Ti", 0.188, 0.9443, 0.3743], ["O", 0.8862, 0.6988, 0.3904], ["Ti", 0.7131, 0.2146, 0.4737], ["O", 0.6353, 0.0265, 0.4732], ["O", 0.4144, 0.4525, 0.6233], ["O", 0.3003, 0.4618, 0.4427], ["O", 0.9594, 0.034, 0.903], ["O", 0.2413, 0.7523, 0.7086], ["O", 0.1801, 0.1114, 0.3708], ["Ti", 0.3019, 0.0277, 0.8105], ["O", 0.4776, 0.4485, 0.248], ["Ti", 0.0239, 0.0088, 0.8387], ["O", 0.1746, 0.5894, 0.795], ["O", 0.8431, 0.754, 0.7093], ["O", 0.1224, 0.7944, 0.4209], ["Ti", 0.7768, 0.16, 0.6034], ["H", 0.432, 0.4936, 0.2435], ["H", 0.4142, 0.3558, 0.2463], ["H", 0.3395, 0.152, 0.2433], ["H", 0.3339, 0.8588, 0.3263], ["H", 0.4769, 0.6414, 0.8774], ["H", 0.496, 0.3828, 0.8876], ["H", 0.3417, 0.2626, 0.8192], ["H", 0.8789, 0.0292, 0.8975]]}, "definitions": "The barrier for holes is the channel's valence edge less the insulator's, and that for electrons is the insulator's conduction edge less the channel's. By our own rule, the glass's valence edge passes over one filled level for every 20 anions, which in oxides usually puts it 0.2 to 0.7 eV under the highest, and with nitrogen can put it further. Its conduction edge passes over up to as many empty levels that are spread over fewer than ten atoms.", "run_times": ["r²SCAN and HSE06 on the channel in our DFT code, 2 runs (3 to 12 atoms): 17 to 235 s each on 16 vCPUs (AMD EPYC, Intel Xeon).", "melt, quench and vibrations of the glass with PET-MAD, 6 runs (105 atoms): 1,273 to 3,228 s each on 4 vCPUs (AMD EPYC, Intel Xeon).", "r²SCAN relaxation of the glass in our DFT code, 6 runs (105 atoms): 143 to 1,404 s each on 16 vCPUs (AMD EPYC, Intel Xeon).", "levels of the glass in our DFT code, once with HSE06 and twice with dielectric-dependent PBE0, 6 runs (105 atoms): 282 to 732 s each on 16 vCPUs (AMD EPYC).", "melt and quench of the film with PET-MAD, 16 runs (153 atoms): 1,891 to 3,538 s each on 4 vCPUs (AMD EPYC).", "relaxation of the sheet on the film with PET-MAD and D3, 16 runs (189 atoms): 398 to 730 s each on 4 vCPUs (AMD EPYC, Intel Xeon).", "r²SCAN+rVV10 relaxation of the stack in our DFT code, 16 runs (189 atoms): 118 to 312 s each on 16 vCPUs (AMD EPYC, Intel Xeon)."]}